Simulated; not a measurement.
{"formula": "RhAs3", "space_group": "Im-3", "property": "surface energy and work function", "of": {"face": "(1 1 0)", "terminations": ["As, with 2 As at 0.34 Å beneath it as cut", "2 As, with Rh2As2 at 0.91 Å beneath it as cut"]}, "method": {"name": "r²SCAN on a slab", "program": "dft", "known_error": "In our r²SCAN tests, work functions were 0.2 eV too low on average and up to 0.7 (37 faces of 16 crystals), and five elements' mean surface energies within 21% of measurement; compounds' are untested."}, "notes": ["The surface stress is rough: in our test on one face of a metal, it went from 0.8 to 1.9 N/m with the mesh and the thickness.", "The slab's two sides differ, so its energy and stress are their means, and any pair of numbers is in the order of the terminations.", "The slab is bare and stoichiometric. A learned potential (PET-OMat) chose its cut and starting positions, from which r²SCAN relaxed it, with its middle held. A reconstruction may have been missed, and no other thickness was tried."], "caution": "The crystal's structure or ground state is in some doubt; see the notes after the results.", "values": {"mean_surface_energy_J_per_m2": 1.26, "work_function_eV": [4.93, 5.04], "mean_tensile_surface_stress_averaged_over_directions_N_per_m": -0.1, "outer_atoms_move_out_from_slab_middle_A": [{"As": -0.23}, {"As": -0.05}]}, "structure": {"cell": {"a": 8.499}, "sites": [["Rh", "8c", 0.25, 0.25, 0.25], ["As", "24g", 0, 0.1457, 0.3485]], "relaxed_in": "r²SCAN", "starting_structure": "a measured one from the Crystallography Open Database", "slab": {"atoms": 32, "thickness_A": 12.0, "surface_cell": {"a": 7.36, "b": 7.36, "gamma": 109.5}}}, "ground_state": {"method": "r²SCAN", "program": "dft", "energy_above_hull_meV_per_atom": 0, "magnetic_order": "none"}, "notes_on_the_results": {"notes": ["The cut breaks 7.8 Rh–As (2.45 Å) and 3.9 As–As (2.48 to 2.58 Å) bonds per nm², for the two new faces together.", "Another cut of this face gives 1.26 J/m², as the mean of its two sides.", "The remaining notes are on the crystal's structure and ground state.", "The ground state's bands, in r²SCAN, touch or overlap only slightly, and that functional can close a real gap."]}, "run_times": {"this_property": ["The learned potential PET-OMat, first guess at the structure, which DFT may not use (16 atoms): 13 s on 4 vCPUs (Intel Xeon).", "The learned potential PET-OMat, screening and relaxations of candidate slabs, 3 runs (at most 112 atoms): from 77 s (1 face) to 3.4 min (7 faces) on 16 vCPUs (AMD EPYC), summing to 6.0 min.", "r²SCAN relaxation in a fixed cell, 7 runs (cell with vacuum): from 52 s (32 atoms, 25 k-points, 6 steps) to 4.5 min (96 atoms, 9 k-points, 7 steps) on 16 vCPUs (AMD EPYC), summing to 16 min.", "r²SCAN single point, 12 runs: from 58 s (32 atoms, 64 k-points, cell with vacuum) to 3.0 min (64 atoms, 32 k-points, cell with vacuum) on 16 vCPUs (AMD EPYC), summing to 22 min.", "Together these used 12 vCPU-hours.", "These runs were for 7 cuts of its faces together."]}}